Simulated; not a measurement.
{"material": "amorphous Ge₆Se₉₄", "family": "selector and phase-change alloys", "design": {"base": "Se", "second": "Ge", "second_percent": 6, "third": null, "third_percent": 0, "fourth": null, "fourth_percent": 0}, "nominal_atomic_percent": {"Ge": 6.0, "Se": 94.0}, "method": "One cell of this glass, which learned potentials quenched from the melt and DFT then relaxed. One cell's values scatter about the glass's. The melts were cooled under a load, which was chosen to bring six trial glasses near their measured densities. So fast a quench leaves more disorder than a real glass has, and the composition may really crystallise or unmix. VASP then calculated the cells in r²SCAN+rVV10 at one k-point, without spin. A learned potential proposes how the ions follow a strain or a field, and directions in which it slides are pinned. That can leave one cell's modulus a fifth too high. The moduli are Voigt's averages, an upper bound. Neighbours are counted within 0.4 Å of the sum of their covalent radii but not across four-membered rings, and their means are over the atoms. The mean bond length averages each kind of bond's median. The formation energy is from the elements' crystals and molecules, with no correction. The electrons' responses are plain r²SCAN's. The spectrum is of independent electrons on a finer mesh, with the empty bands raised by HSE06's shift. Tauc's line is fitted where α is 100,000 to 400,000 per cm. The index is at 1550 nm, from that spectrum alone. The index leaves out the defects' absorption, below the Tauc gap or under 0.25 eV in r²SCAN. A nearly gapless cell's index can be a fifth from the others'.", "check_against_measurements": {"summary": "Against measurements on chalcogenide films and glasses, this method's mean error, and its root-mean-square error in a change, were: density 3% low and 4% (32 cases, and 1 with no value); Young's modulus 14% low and 20% (32 cases); index 7% high and 11% (18 cases); dielectric constant κ 4% high and 24% (8 cases, and 2 with no value); Tauc gap 22% low and 29% (27 cases). Over amorphous materials of all sorts, they were 1% high and 2% for 50 bond lengths, and 1% high and 13% for 53 coordination numbers. Between like materials the Tauc gap did no better than predicting no change. There were too few cases to judge dielectric constant κ. No formation energy or thermal conductivity was compared.", "properties": {"density": {"bar": "met", "least_change_taken_as_resolved": "10%"}, "Young's modulus": {"bar": "missed, with an error in a change of 20%, against a bar of 13% and 44% for predicting no change", "least_change_taken_as_resolved": "22%"}, "refractive index": {"bar": "missed, with an error in a change of 11%, against a bar of 3.5% and 22% for predicting no change", "least_change_taken_as_resolved": "13%"}, "mean bond length": {"bar": "missed, with an error in a change of 2.7% among films, against a bar of 2% and 22% for predicting no change", "least_change_taken_as_resolved": "4%"}, "mean coordination number": {"bar": "missed, with an error in a change of 13% (15% among films), against a bar of 10% and 69% for predicting no change", "least_change_taken_as_resolved": "17%"}}, "failed": {"Tauc gap, between like materials": "an error in a change of 29%, against a bar of 9% and 24% for predicting no change"}}, "atoms_in_the_cell": {"Ge": 6, "Se": 94}, "density_g_per_cm3": 4.161, "youngs_modulus_gpa": 10.237, "mean_coordination": 2.12, "mean_bond_length_angstrom": 2.364, "formation_energy_ev_per_atom": 0.044, "static_dielectric_constant": 7.944, "refractive_index": 2.602, "tauc_gap_ev": 1.429, "bulk_modulus_gpa": 9.853, "shear_modulus_gpa": 3.858, "electronic_dielectric_constant": 6.688, "hse06_gap_between_levels_at_gamma_ev": 1.958, "failures": [], "structure_from_the_learned_potential": {"cubic_cell_side_angstrom": 14.657, "positions_angstrom": {"Ge": [[12.125, 2.312, 1.201], [12.056, 7.188, 12.024], [4.172, 0.063, 7.772], [9.732, 14.504, 7.377], [6.361, 1.27, 10.442], [9.556, 11.401, 5.95]], "Se": [[11.547, 6.194, 4.477], [11.949, 8.686, 10.141], [4.702, 8.912, 6.752], [13.582, 5.348, 12.007], [9.439, 4.424, 8.913], [2.162, 3.675, 12.691], [12.503, 1.268, 13.717], [8.847, 10.765, 10.306], [9.224, 11.648, 0.234], [9.755, 4.286, 12.37], [2.158, 10.703, 8.126], [8.568, 3.028, 7.247], [6.085, 3.238, 13.508], [11.088, 4.43, 1.081], [1.838, 3.09, 4.737], [11.358, 12.493, 14.232], [0.01, 10.332, 8.753], [12.052, 2.463, 9.816], [9.134, 9.394, 14.327], [1.772, 11.565, 2.712], [8.737, 1.479, 10.714], [12.964, 8.324, 13.937], [14.089, 10.065, 12.834], [9.542, 14.178, 9.753], [11.013, 0.595, 2.511], [6.988, 11.439, 3.362], [4.82, 8.505, 9.063], [5.233, 4.716, 11.762], [1.343, 0.172, 2.207], [6.642, 7.749, 6.112], [6.528, 6.552, 12.383], [7.581, 4.708, 4.429], [13.007, 2.751, 4.477], [4.269, 7.151, 2.777], [10.086, 9.148, 6.49], [8.468, 2.731, 3.482], [1.947, 0.784, 4.441], [9.124, 3.888, 14.578], [2.047, 12.228, 6.225], [2.864, 12.19, 13.831], [6.497, 12.15, 12.827], [5.396, 1.179, 12.655], [1.079, 8.823, 11.636], [10.342, 6.255, 7.797], [5.706, 13.899, 9.435], [2.184, 5.882, 9.573], [12.666, 0.462, 4.188], [9.74, 6.605, 12.159], [0.557, 12.815, 11.347], [13.257, 0.561, 9.148], [4.27, 12.89, 6.217], [7.298, 6.202, 2.606], [6.153, 13.048, 1.939], [13.815, 8.34, 7.481], [1.052, 7.515, 6.456], [12.263, 5.478, 6.641], [1.743, 2.505, 8.909], [1.457, 13.939, 13.322], [14.504, 11.017, 1.552], [11.269, 12.755, 6.886], [6.849, 1.95, 1.99], [10.461, 1.888, 6.427], [4.478, 6.193, 9.15], [8.116, 8.749, 7.707], [8.6, 8.106, 3.08], [12.54, 11.391, 2.861], [10.993, 10.522, 11.261], [7.146, 10.103, 11.788], [10.549, 0.003, 13.605], [14.023, 3.194, 2.382], [5.187, 2.044, 6.966], [2.7, 2.087, 11.093], [0.824, 2.732, 14.378], [13.094, 13.58, 10.868], [5.415, 0.392, 3.014], [2.063, 9.626, 4.099], [2.109, 7.608, 13.291], [1.968, 7.842, 2.631], [1.39, 5.415, 7.423], [4.031, 4.875, 2.306], [13.094, 7.724, 3.711], [9.347, 11.741, 3.593], [7.538, 11.852, 7.08], [10.241, 8.261, 1.421], [4.024, 8.957, 13.828], [7.704, 14.051, 6.209], [13.403, 4.401, 9.872], [4.068, 3.809, 4.402], [12.85, 9.928, 4.669], [4.38, 12.621, 11.974], [5.476, 7.25, 14.405], [2.624, 1.489, 0.816], [5.564, 3.099, 9.071], [1.833, 0.285, 8.251]]}}, "structure_relaxed_by_dft": {"cubic_cell_side_angstrom": 14.638, "positions_angstrom": {"Ge": [[12.15, 2.285, 1.299], [12.033, 7.242, 11.726], [4.116, 0.053, 7.815], [9.654, 14.369, 7.412], [6.336, 1.149, 10.489], [9.472, 11.316, 5.837]], "Se": [[11.349, 6.012, 4.413], [11.723, 8.879, 9.961], [4.563, 8.971, 6.608], [13.696, 5.541, 11.518], [9.27, 4.398, 8.865], [2.1, 3.887, 12.805], [12.642, 1.228, 13.819], [8.449, 10.56, 10.163], [9.335, 11.578, 0.154], [9.928, 4.199, 12.304], [2.024, 10.714, 8.236], [8.556, 3.028, 7.119], [6.147, 3.174, 13.494], [11.187, 4.44, 1.078], [1.907, 3.134, 4.824], [11.496, 12.477, 14.282], [14.51, 10.275, 8.838], [11.943, 2.372, 9.91], [9.265, 9.34, 14.158], [1.734, 11.568, 2.776], [8.718, 1.387, 10.697], [12.973, 8.211, 13.715], [14.07, 10.053, 12.728], [9.483, 14.016, 9.783], [10.962, 0.622, 2.587], [7.019, 11.454, 3.169], [4.93, 8.653, 8.91], [5.267, 4.712, 11.863], [1.601, 0.245, 2.207], [6.459, 7.856, 5.728], [6.663, 6.463, 12.551], [7.614, 4.815, 4.408], [13.081, 2.545, 4.648], [4.276, 7.216, 2.858], [9.961, 9.024, 6.258], [8.608, 2.854, 3.491], [2.14, 0.861, 4.494], [9.216, 4.019, 14.513], [1.834, 12.283, 6.381], [2.858, 12.278, 14.05], [6.481, 11.981, 12.878], [5.373, 1.092, 12.722], [1.215, 8.909, 11.604], [10.258, 6.237, 7.791], [5.654, 13.786, 9.439], [2.365, 6.075, 9.704], [12.703, 0.307, 4.148], [9.776, 6.472, 11.746], [0.601, 12.804, 11.389], [13.195, 0.508, 9.231], [4.083, 12.863, 6.225], [7.27, 6.208, 2.53], [6.246, 13.17, 1.827], [13.731, 8.311, 7.503], [1.002, 7.498, 6.517], [12.107, 5.399, 6.581], [1.714, 2.521, 9.104], [1.486, 13.979, 13.339], [14.614, 10.85, 1.455], [11.167, 12.591, 6.92], [6.982, 2.067, 2.015], [10.459, 1.773, 6.521], [4.651, 6.353, 9.236], [7.951, 8.66, 7.426], [8.606, 8.114, 2.915], [12.518, 11.115, 2.558], [10.639, 10.649, 11.045], [6.91, 9.882, 11.802], [10.674, 14.629, 13.555], [14.024, 3.159, 2.55], [5.163, 2.029, 7.035], [2.769, 2.282, 11.265], [0.775, 2.969, 14.505], [13.089, 13.531, 10.978], [5.552, 0.481, 3.004], [2.028, 9.702, 4.297], [2.256, 7.739, 13.293], [1.937, 7.817, 2.967], [1.457, 5.483, 7.636], [4.01, 4.956, 2.354], [13.0, 7.466, 3.674], [9.364, 11.744, 3.48], [7.414, 11.763, 6.906], [10.294, 8.167, 1.291], [4.182, 9.051, 13.891], [7.654, 14.014, 6.177], [13.201, 4.326, 9.563], [4.121, 3.906, 4.465], [12.75, 9.721, 4.461], [4.382, 12.655, 12.158], [5.535, 7.262, 14.489], [2.666, 1.745, 0.846], [5.464, 3.005, 9.19], [1.818, 0.295, 8.473]]}}, "run_times": ["melt and quench on a learned NEP in LAMMPS, and an anneal on PET-MAD-S 1.6, 6 runs (100 atoms): 904 to 954 s each on 4 vCPUs (AMD EPYC).", "r²SCAN+rVV10 relaxation in VASP, 6 runs (100 atoms): 637 to 1,082 s each on 16 vCPUs (AMD EPYC, Intel Xeon).", "r²SCAN response to a field in VASP, 2 runs (100 atoms): 2,117 to 2,390 s each on 16 vCPUs (AMD EPYC).", "r²SCAN+rVV10 force constants in VASP, 2 runs (100 atoms): 416 to 442 s each on 16 vCPUs (Intel Xeon).", "r²SCAN+rVV10 elastic constants in VASP, 6 runs (100 atoms): 895 to 1,852 s each on 16 vCPUs (AMD EPYC, Intel Xeon).", "HSE06 levels in VASP, 4 runs (100 atoms): 162 to 1,899 s each on 16 vCPUs (AMD EPYC, Intel Xeon).", "r²SCAN optical spectrum in VASP, 4 runs (100 atoms): 315 to 759 s each on 16 vCPUs (AMD EPYC, Intel Xeon).", "r²SCAN response to a field in VASP, with no result, 2 runs: 88 to 89 s each on 16 vCPUs (Intel Xeon)."]}